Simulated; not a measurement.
{"formula": "Fe3Pt", "space_group": "Pm-3m", "property": "Raman spectrum", "method": {"name": "harmonic modes at Γ, from force constants by displacements in r²SCAN", "program": "The DFT code, with our own scripts for the modes and their symmetries", "known_error": "In our tests on 8 metals, half of 23 measured Raman lines were met within 2.1%, but three were 13 to 15% off."}, "notes": ["Scattering by magnons is left out.", "The k-points can move a metal's low modes far: in our tests a denser mesh raised one by half in one metal, and made a large imaginary one real in another.", "The values leave out spin–orbit coupling.", "The remaining notes are on the crystal's structure and ground state.", "A real form can lie above another if it is made at high pressure or temperature. DFT can also misrank two forms, as r²SCAN puts rutile above anatase, and hcp Co above bcc.", "r²SCAN puts the magnetic metals Cr, Fe and Co too low in energy beside many of their compounds, so one that has been made can seem unstable, most of all where that element is among its competing phases.", "r²SCAN can give a metal moments that are too large, or that the real one lacks, and can choose the wrong order."], "caution": "Some of these results are doubtful; see the notes after them.", "structure": {"cell": {"a": 3.746}, "sites": [["Fe", "3c", 0, 0.5, 0.5], ["Pt", "1a", 0, 0, 0]], "relaxed_in": "r²SCAN", "starting_structure": "a measured one from the Crystallography Open Database"}, "values": {"lines_allowed_by_symmetry": 0, "strongest_line_cm-1": null, "strongest_line_percent_of_area": null, "strongest_line_efficiency_1e-9_per_cm_per_sr": 0, "total_efficiency_1e-9_per_cm_per_sr": 0, "lines": [], "optical_modes_by_where_symmetry_allows_them": {"infrared": "2T1u", "neither Raman nor infrared": "T2u"}}, "ground_state": {"method": "r²SCAN", "program": "dft", "energy_above_hull_meV_per_atom": 52, "magnetic_order": "ferromagnetic"}, "notes_on_the_results": {"notes": ["There is no first-order Raman line. Weaker scattering by pairs of phonons isn't calculated.", "Its harmonic spectrum, by frozen waves, has a mode of 131i cm⁻¹ at M, so the crystal may distort at 0 K, and all of this is for the undistorted structure. r²SCAN can invent an imaginary mode in a magnetic metal: in our test it gave a stable ferromagnet (hcp Co) a large one, in two programs.", "The remaining notes are on the crystal's structure and ground state.", "The crystal lies 52 meV per atom above another structure of this formula, one from Alexandria in space group Pm-3n."]}, "run_times": {"this_property": ["r²SCAN finite-difference Γ-point phonons with their ground state (4 atoms, 4,000 k-points, spin-polarised): 94 s on 16 vCPUs (AMD EPYC)."]}}